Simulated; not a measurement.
{"formula": "GdRh2Si2", "space_group": "I4/mmm", "property": "relaxed structure and ground state", "method": {"name": "AM05", "program": "VASP 6.6.1", "in_general": "The crystal is relaxed with density functional theory in VASP, a plane-wave PAW code, using AM05, a GGA functional, with spin. DFT starts from a learned potential's guess (PET-MAD or PET-OMat) where that lies near the starting structure, and from the starting structure too where the guess goes far. A few collinear magnetic orders are tried wherever a moment survives, and the relaxation keeps the starting symmetry unless such an order lowers it. All this is at 0 K, for perfectly ordered crystals, without zero-point energy, spin–orbit coupling, a Hubbard U or long-range dispersion forces. VASP gives the energies, forces and stresses, and our own optimiser moves the atoms and the cell, with the stress corrected for the finite cutoff."}, "values": {"volume_Å3_per_atom": 16.07, "density_g_per_cm3": 8.66, "formation_energy_eV_per_atom": -1.179, "band_gap_eV": 0.0, "magnetic_order": "antiferromagnetic", "net_spin_moment_μB_per_formula_unit": 0.0, "largest_atomic_spin_moment_μB": 6.99}, "structure": {"cell": {"a": 4.015, "c": 9.97}, "sites": [["Gd", "2a", 0, 0, 0], ["Rh", "4d", 0, 0.5, 0.25], ["Si", "4e", 0, 0, 0.3776]], "relaxed_in": "AM05", "starting_structure": "a calculated one from the Materials Project", "before_relaxation": {"space_group": "I4/mmm", "cell": {"a": 4.054, "c": 10.013}, "sites": [["Gd", "2a", 0, 0, 0], ["Rh", "4d", 0, 0.5, 0.25], ["Si", "4e", 0, 0, 0.3769]]}}, "notes_on_the_results": {"notes": ["Relaxed GdRh₂Si₂: space group I4/mmm, 5 atoms in the primitive cell, 16.07 Å³ per atom, 8.66 g/cm³", "Neighbours: Gd has 8 Si at 3.09 Å and 8 Rh at 3.20 Å. Rh has 4 Si at 2.38 Å, 4 Rh at 2.84 Å and 4 Gd at 3.20 Å. Si has 4 Rh at 2.38 Å, 1 Si at 2.44 Å and 4 Gd at 3.09 Å.", "Formation energy: −1.179 eV per atom, from hcp Gd (space group P6_3/mmc, antiferromagnetic in AM05, unlike the real metal), fcc Rh (space group Fm-3m) and Si (space group Fd-3m).", "Magnetism: antiferromagnetic, with no net moment. Spins are parallel out to 5.68 Å, and opposed in all of the Gd–Gd pairs at 5.74 Å and in none at 8.03 Å. The spins form alternating (001) layers, 5.0 Å apart. The moments within atomic spheres, whose radii are about 0.4 of each atom's shortest bond and so grow with it, are Gd ±6.99 μB.", "This is the lowest state found from four collinear starts. On the structure relaxed from parallel spins, rougher runs with fewer k-points give the states these energies in meV per Gd, by the share of Gd–Gd pairs that are opposed: this order (none at 4.02 Å and all at 5.73 Å), −19.0; all at 4.02 Å and half at 5.73 Å, −10.5; half at 4.02 Å and half at 5.73 Å, −1.1; parallel, 0. With each relaxed and with the full k-points, this state lies 16.9 meV per Gd below parallel spins.", "Band gap (AM05): none, so it is a metal. The density of states at the Fermi level, averaged over about 0.1 eV, is 0.34 per eV per atom."]}, "run_times": {"this_calculation": ["VASP, AM05 single point, 7 runs (spin-polarised): from 22 s (5 atoms, 75 k-points, light settings) to 2.7 min (10 atoms, 144 k-points, light settings) on 16 vCPUs, summing to 10 min.", "The learned potential PET-OMat, finite-difference Hessian to precondition DFT's relaxation, 2 runs: 9 s (5 atoms) and 10 s (10 atoms) on 4 vCPUs (AMD EPYC).", "VASP, AM05 relaxation, 2 runs (spin-polarised, 3 steps): 79 s (5 atoms, 243 k-points) and 4.8 min (10 atoms, 288 k-points) on 16 vCPUs (Intel Xeon).", "VASP, AM05 single point with band energies (10 atoms, 288 k-points, bands at 102 k-points, spin-polarised): 4.0 min on 16 vCPUs (Intel Xeon).", "Together these used 5.4 vCPU-hours."]}}